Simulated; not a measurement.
{"formula": "Y2Pt2Si", "space_group": "C2/c", "property": "Bader charges", "method": {"name": "r²SCAN, with Bader's analysis of the density", "program": "our DFT code", "known_error": "In our tests on over 100 crystals, our DFT code's and VASP's mean charges of an element differed by 0.01 e in the median, and by about 0.3 e at most, in perchlorates, where our DFT code's match a calculation with all the electrons."}, "notes": ["A Bader charge is not an oxidation state: in a salt it's usually smaller, and in an alloy it also counts how the atoms share the space.", "Our own script averages the atoms' charges, and gives any maximum of the density on a bond between two like atoms of a non-metal or metalloid to those atoms.", "Electrons between the atoms, as in an electride, count as an atom's unless the density has a maximum there.", "The values leave out spin–orbit coupling."], "structure": {"cell": {"a": 9.613, "b": 5.535, "c": 7.733, "beta": 103.78}, "sites": [["Y", "8f", 0.1514, 0.1277, 0.154], ["Pt", "8f", 0.1279, 0.3767, 0.4945], ["Si", "4e", 0, 0.6544, 0.25]], "relaxed_in": "r²SCAN", "starting_structure": "a calculated one from the Alexandria database"}, "values": {"mean_charges_e": {"Y": 1.72, "Pt": -1.65, "Si": -0.15}, "mean_basin_volumes_Å3": {"Y": 15.2, "Pt": 25.2, "Si": 19.1}}, "ground_state": {"method": "r²SCAN", "program": "our DFT code", "energy_above_hull_meV_per_atom": 102, "magnetic_order": "none"}, "run_times": {"this_property": ["Our DFT code, r²SCAN single point with Bader charges (10 atoms, 450 k-points): 13 s on 16 vCPUs (Intel Xeon)."]}}